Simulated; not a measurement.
{"material": "amorphous AlScO₃ on 4H-SiC", "family": "amorphous insulators on GaN and silicon carbide", "design": {"channel": "4H-SiC", "host": "Al", "guest": "Sc", "share": 0.5, "nitrogen": 0}, "what": "one cell of amorphous AlScO₃", "formula": "Al23Sc23O69", "method": "Quenched from the melt with the learned potential PET-MAD, which also gave the vibrations, and relaxed with its cell in r²SCAN (our DFT code). The gap with vibrations is from one snapshot, so its difference from the gap at rest is noisy. A gap is at Γ. It passes over one filled level for every 20 anions, and up to as many empty ones that are spread over fewer than ten atoms. Our DFT code is version 0.2.0, and VASP is version 6.6.1, in our patched build r10. PET-MAD gives forces in two ways, as the gradient of its energy and by a quicker direct prediction, which needn't agree with it. This cell was quenched with the gradient, and the glasses in the method's own check against measurements with the direct forces. The optical permittivity is from r²SCAN in VASP.", "check_against_measurements": {"summary": "Barriers for holes were compared with 18 photoemission values from three groups, mostly of simple oxides on GaN. A change of insulator within one group's values was 0.63 eV off, against 1.03 eV for predicting no change, but among the metal oxides alone it was hardly better than predicting no change. Barriers for electrons failed the same check (1.6 eV off, no better than no change), and oxynitrides, the interface's own dipole and the other properties are unchecked.", "properties": {"barrier for holes": {"bar": "missed, with an error in a change of 0.63 eV, where 0.5 was allowed and predicting no change gives 1.03", "least_change_taken_as_resolved": "0.65 eV"}}, "failed": {"barrier for electrons": "an error in a change of 1.63 eV, against a bar of 0.50 and 1.60 for predicting no change"}}, "known_limit": "Against 12 measured cases on GaN and SiC, ten of this method's conduction edges were within about 0.8 eV, as often high as low. MgO's was about 3 eV too low, and that of an oxide of Al and Ti 1.5 eV too high. So a change in the barrier for electrons between insulators was no better than predicting none.", "caveats": ["By our own rule, a cell is partly crystallised if its cations' strongest Bragg peak is over half a perfect crystal's. Glassy ones have 0.15 to 0.4 of it, and some lie between.", "The hybrid's gaps of these glasses can miss those of real films by about 2 eV either way. Silica's is 9.9 eV against a measured 8.9 (Afanas'ev and Stesmans, 2000), and MgO's barriers on GaN are 2.3 eV for holes and 0.1 for electrons, against a measured 1.2 and 2.8 (Supardan and colleagues, 2019)."], "quench_ps": 13.8, "partly_crystallised": false, "density_g_cm3": 3.339, "optical_permittivity_zz": 3.415, "gap_ev": {"r2scan": 4.293, "hse06": 5.447, "dielectric_dependent_pbe0": 6.612, "dielectric_dependent_pbe0_with_vibrations": 6.037}, "cations": {"Al": {"anions_around": 4.304, "median_bond_angstrom": 1.778}, "Sc": {"anions_around": 6.174, "median_bond_angstrom": 2.142}}, "largest_force_left_ev_angstrom": 0.034, "structure_from_learned_potential": {"lattice_angstrom": [[11.172, 0.0, 0.0], [0.0, 11.172, 0.0], [0.0, 0.0, 11.172]], "sites_fractional": [["O", 0.5575, 0.281, 0.6874], ["O", 0.9622, 0.4288, 0.8779], ["O", 0.9222, 0.2607, 0.7241], ["O", 0.8498, 0.1183, 0.0687], ["Al", 0.9094, 0.973, 0.0965], ["O", 0.1683, 0.072, 0.3523], ["O", 0.7269, 0.7635, 0.5967], ["Al", 0.6752, 0.1789, 0.7109], ["Sc", 0.6805, 0.4653, 0.0544], ["Al", 0.8006, 0.5518, 0.3166], ["O", 0.9364, 0.9196, 0.237], ["Al", 0.6144, 0.7047, 0.7072], ["Sc", 0.2901, 0.9402, 0.3618], ["O", 0.4436, 0.0244, 0.3116], ["Al", 0.4592, 0.6393, 0.9564], ["O", 0.9083, 0.8859, 0.465], ["Al", 0.9947, 0.4196, 0.696], ["Sc", 0.6841, 0.7911, 0.0095], ["Al", 0.3528, 0.0989, 0.9168], ["Al", 0.5973, 0.9802, 0.2847], ["O", 0.0628, 0.1542, 0.165], ["O", 0.1808, 0.318, 0.3905], ["O", 0.7221, 0.1883, 0.8617], ["O", 0.1407, 0.1119, 0.6734], ["Sc", 0.9873, 0.0307, 0.3711], ["Sc", 0.9129, 0.6806, 0.6117], ["O", 0.8356, 0.3445, 0.0747], ["O", 0.0046, 0.3616, 0.2277], ["O", 0.7689, 0.6981, 0.3613], ["O", 0.1904, 0.547, 0.3011], ["O", 0.3722, 0.7736, 0.9332], ["Al", 0.1718, 0.2141, 0.2688], ["O", 0.6532, 0.0229, 0.6945], ["Sc", 0.0302, 0.4668, 0.3769], ["Sc", 0.8809, 0.256, 0.907], ["O", 0.6147, 0.851, 0.192], ["Sc", 0.4254, 0.3521, 0.9763], ["Sc", 0.8628, 0.2695, 0.4811], ["O", 0.3369, 0.3799, 0.5625], ["O", 0.5292, 0.7505, 0.4187], ["O", 0.9563, 0.6954, 0.8285], ["O", 0.9457, 0.1068, 0.5329], ["O", 0.3436, 0.7806, 0.2333], ["O", 0.1938, 0.5906, 0.8615], ["Al", 0.2186, 0.5576, 0.0085], ["Sc", 0.3089, 0.4485, 0.3899], ["O", 0.0432, 0.9613, 0.013], ["O", 0.5268, 0.3556, 0.1377], ["O", 0.1418, 0.835, 0.8581], ["O", 0.5928, 0.3986, 0.9179], ["Sc", 0.9704, 0.4733, 0.0917], ["Sc", 0.5093, 0.716, 0.2333], ["Sc", 0.7914, 0.9951, 0.5652], ["Sc", 0.1688, 0.739, 0.5328], ["O", 0.5053, 0.8268, 0.7181], ["Sc", 0.945, 0.7654, 0.3353], ["O", 0.9025, 0.9999, 0.7433], ["O", 0.9334, 0.5877, 0.2342], ["O", 0.2605, 0.0256, 0.0222], ["O", 0.2858, 0.2417, 0.906], ["Al", 0.2692, 0.0261, 0.6421], ["Al", 0.1187, 0.099, 0.0288], ["O", 0.6286, 0.1035, 0.1914], ["Al", 0.9129, 0.2325, 0.1788], ["O", 0.1418, 0.4224, 0.0236], ["O", 0.0477, 0.7939, 0.6503], ["O", 0.5494, 0.6203, 0.8303], ["O", 0.6801, 0.4956, 0.2386], ["O", 0.1503, 0.3628, 0.7368], ["O", 0.084, 0.5681, 0.6654], ["O", 0.2653, 0.9065, 0.5372], ["O", 0.0202, 0.3634, 0.5417], ["O", 0.8068, 0.576, 0.9922], ["Al", 0.3595, 0.8236, 0.7799], ["Al", 0.6791, 0.7917, 0.4486], ["Al", 0.4649, 0.625, 0.4858], ["Sc", 0.2646, 0.5188, 0.6995], ["O", 0.4781, 0.1601, 0.9962], ["O", 0.5713, 0.6507, 0.0695], ["Al", 0.1154, 0.6987, 0.7727], ["Sc", 0.4675, 0.2512, 0.5381], ["O", 0.8433, 0.4377, 0.4121], ["Al", 0.1497, 0.3249, 0.8925], ["O", 0.3707, 0.5311, 0.0314], ["Al", 0.9858, 0.1191, 0.6858], ["O", 0.8511, 0.5231, 0.7001], ["O", 0.0552, 0.1998, 0.9256], ["O", 0.1652, 0.6831, 0.095], ["Al", 0.5497, 0.4212, 0.2775], ["Sc", 0.6541, 0.105, 0.0131], ["O", 0.3097, 0.6029, 0.506], ["Al", 0.8776, 0.5629, 0.853], ["O", 0.3412, 0.9923, 0.7855], ["O", 0.5529, 0.5838, 0.6081], ["Sc", 0.1877, 0.2687, 0.5745], ["O", 0.2711, 0.7209, 0.698], ["O", 0.2988, 0.243, 0.186], ["O", 0.8811, 0.1761, 0.3239], ["O", 0.3383, 0.1424, 0.5636], ["Sc", 0.2144, 0.8454, 0.0107], ["O", 0.7289, 0.1842, 0.5606], ["O", 0.1427, 0.7994, 0.346], ["O", 0.4663, 0.5414, 0.3406], ["Al", 0.2109, 0.6933, 0.2482], ["Sc", 0.4608, 0.1861, 0.2076], ["Al", 0.617, 0.9132, 0.7946], ["O", 0.4913, 0.3047, 0.3662], ["O", 0.0031, 0.6419, 0.4609], ["O", 0.676, 0.9483, 0.4203], ["Sc", 0.956, 0.875, 0.8588], ["O", 0.708, 0.785, 0.8223], ["O", 0.8392, 0.868, 0.0068], ["O", 0.6017, 0.9486, 0.9464], ["O", 0.3839, 0.4396, 0.8083], ["Sc", 0.5449, 0.4531, 0.7529]]}, "structure_after_r2scan": {"lattice_angstrom": [[11.148, 0.313, 0.058], [0.313, 10.997, -0.092], [0.058, -0.092, 11.201]], "sites_fractional": [["O", 0.5483, 0.2723, 0.6969], ["O", 0.9498, 0.4389, 0.8895], ["O", 0.9225, 0.2677, 0.7324], ["O", 0.8501, 0.1329, 0.0707], ["Al", 0.9002, 0.9802, 0.0977], ["O", 0.1683, 0.0838, 0.3583], ["O", 0.7291, 0.7521, 0.5902], ["Al", 0.6732, 0.1715, 0.7182], ["Sc", 0.6776, 0.4746, 0.0568], ["Al", 0.8013, 0.5545, 0.3113], ["O", 0.9271, 0.9209, 0.2343], ["Al", 0.6253, 0.6927, 0.7017], ["Sc", 0.2928, 0.9451, 0.3614], ["O", 0.4437, 0.0235, 0.3068], ["Al", 0.4585, 0.6272, 0.9474], ["O", 0.9121, 0.8916, 0.4615], ["Al", 0.9928, 0.4221, 0.7072], ["Sc", 0.6807, 0.7794, 0.0017], ["Al", 0.3616, 0.0866, 0.9216], ["Al", 0.5991, 0.9742, 0.2812], ["O", 0.0582, 0.1375, 0.1718], ["O", 0.1827, 0.3262, 0.3956], ["O", 0.725, 0.1785, 0.8657], ["O", 0.1421, 0.1146, 0.6728], ["Sc", 0.9921, 0.0346, 0.3641], ["Sc", 0.9135, 0.6756, 0.6076], ["O", 0.842, 0.3589, 0.0851], ["O", 0.0272, 0.3499, 0.2266], ["O", 0.7721, 0.7045, 0.3562], ["O", 0.1939, 0.5487, 0.2998], ["O", 0.369, 0.7642, 0.9234], ["Al", 0.1601, 0.2277, 0.2653], ["O", 0.6502, 0.0173, 0.6897], ["Sc", 0.0361, 0.4681, 0.3806], ["Sc", 0.8762, 0.2601, 0.9129], ["O", 0.616, 0.8409, 0.1892], ["Sc", 0.4363, 0.3454, 0.9734], ["Sc", 0.8622, 0.2779, 0.488], ["O", 0.3356, 0.3775, 0.5664], ["O", 0.5277, 0.7504, 0.421], ["O", 0.9597, 0.7021, 0.8508], ["O", 0.9501, 0.1121, 0.5292], ["O", 0.3436, 0.7807, 0.2369], ["O", 0.1934, 0.5953, 0.8642], ["Al", 0.2216, 0.5558, 0.0076], ["Sc", 0.3138, 0.4477, 0.392], ["O", 0.0333, 0.9562, 0.0129], ["O", 0.5306, 0.3537, 0.1389], ["O", 0.1361, 0.8454, 0.8492], ["O", 0.6018, 0.3966, 0.9195], ["Sc", 0.9819, 0.4705, 0.0904], ["Sc", 0.511, 0.7099, 0.2332], ["Sc", 0.7953, 0.0009, 0.5596], ["Sc", 0.167, 0.7475, 0.5326], ["O", 0.5068, 0.8144, 0.7083], ["Sc", 0.9448, 0.7678, 0.3317], ["O", 0.899, 0.0104, 0.7362], ["O", 0.9361, 0.5831, 0.2314], ["O", 0.2581, 0.0186, 0.0181], ["O", 0.3014, 0.2361, 0.8971], ["Al", 0.2741, 0.0256, 0.6433], ["Al", 0.1127, 0.0901, 0.0314], ["O", 0.633, 0.0932, 0.1876], ["Al", 0.9135, 0.2369, 0.1825], ["O", 0.1491, 0.4199, 0.0179], ["O", 0.0352, 0.7935, 0.6538], ["O", 0.5672, 0.617, 0.8311], ["O", 0.6765, 0.5006, 0.2421], ["O", 0.151, 0.3617, 0.7427], ["O", 0.0755, 0.5672, 0.6732], ["O", 0.2661, 0.9052, 0.5369], ["O", 0.0171, 0.3652, 0.5494], ["O", 0.7882, 0.6032, 0.9958], ["Al", 0.3608, 0.8162, 0.7732], ["Al", 0.6745, 0.7921, 0.4495], ["Al", 0.4652, 0.6254, 0.4869], ["Sc", 0.2637, 0.5161, 0.7015], ["O", 0.4813, 0.1525, 0.0047], ["O", 0.5627, 0.6454, 0.0659], ["Al", 0.1094, 0.7013, 0.7752], ["Sc", 0.4704, 0.2443, 0.5405], ["O", 0.849, 0.445, 0.4105], ["Al", 0.1603, 0.3139, 0.8926], ["O", 0.3735, 0.5249, 0.0306], ["Al", 0.9867, 0.1234, 0.6817], ["O", 0.8443, 0.5337, 0.709], ["O", 0.0586, 0.2016, 0.9325], ["O", 0.166, 0.6846, 0.097], ["Al", 0.5529, 0.4168, 0.2793], ["Sc", 0.6618, 0.0798, 0.0101], ["O", 0.3098, 0.605, 0.5051], ["Al", 0.868, 0.5802, 0.8606], ["O", 0.3443, 0.9859, 0.7839], ["O", 0.5573, 0.5736, 0.6045], ["Sc", 0.1887, 0.2682, 0.5724], ["O", 0.2657, 0.7184, 0.6958], ["O", 0.2936, 0.2413, 0.1866], ["O", 0.8785, 0.1876, 0.3272], ["O", 0.3434, 0.1366, 0.562], ["Sc", 0.2094, 0.839, 0.0009], ["O", 0.7304, 0.1901, 0.5696], ["O", 0.1394, 0.8074, 0.3461], ["O", 0.4661, 0.5417, 0.3414], ["Al", 0.2133, 0.6961, 0.2489], ["Sc", 0.4596, 0.1834, 0.2029], ["Al", 0.6105, 0.906, 0.7851], ["O", 0.4915, 0.304, 0.3682], ["O", 0.0108, 0.6432, 0.4585], ["O", 0.6726, 0.9492, 0.4203], ["Sc", 0.9473, 0.8847, 0.8546], ["O", 0.7166, 0.7815, 0.8133], ["O", 0.8057, 0.9081, 0.0004], ["O", 0.5754, 0.9381, 0.9345], ["O", 0.3932, 0.4533, 0.8101], ["Sc", 0.555, 0.4495, 0.7514]]}, "run_times": ["r²SCAN and HSE06 on the channel's crystal in our DFT code (8 atoms): 8 s on 16 vCPUs (Intel Xeon).", "melt and quench of the insulator on the channel with PET-MAD, 10 runs (285 atoms): 828 to 1,966 s each on 16 vCPUs (AMD EPYC, Intel Xeon).", "r²SCAN relaxation of the stack in our DFT code, 10 runs (381 atoms): 165 to 398 s each on 16 vCPUs (AMD EPYC).", "melt, quench and vibrations of the glass with PET-MAD, on its energy's gradient, 6 runs (115 atoms): 4,262 to 4,514 s each on 4 vCPUs (AMD EPYC).", "r²SCAN relaxation of the glass in our DFT code, 6 runs (115 atoms): 136 to 219 s each on 16 vCPUs (AMD EPYC, Intel Xeon).", "levels of the glass in our DFT code, once with HSE06 and twice with dielectric-dependent PBE0, 6 runs (115 atoms): 196 to 731 s each on 16 vCPUs (AMD EPYC, Intel Xeon)."]}